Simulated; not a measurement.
{"formula": "C15H12N2O4", "space_group": "P-1", "property": "refractive index and optical absorption", "method": {"name": "r²SCAN+rVV10 by independent particles, moved to HSE06's gap, without excitons, local fields, phonons or spin–orbit coupling", "program": "dft", "known_error": "In our tests on three crystals of molecules or rare-gas atoms the refractive index was 6 to 9% too high, partly because their relaxed cells are denser than the measured ones."}, "notes": ["Local fields, which are strong in a molecule or a molecular ion, would lower the index most along its bonds, and can halve the birefringence, though they hardly changed a carbonate's.", "The onsets rest on HSE06's gap, which is too narrow in such crystals, and leave out excitons, which lower a real edge and so take back much of that error, or reverse it. In our two tests, that gap lay 0.3 and 0.4 eV above the measured edge of absorption.", "Coordinates of k are in the reciprocal axes of the conventional cell."], "caution": "The crystal's structure or ground state is in some doubt; see the notes after the results.", "structure": {"cell": {"a": 6.064, "b": 9.626, "c": 11.602, "alpha": 77.34, "beta": 73.21, "gamma": 79.47}, "sites": [["C", "2i", -0.0111, 0.1957, 0.4205], ["C", "2i", 0.0231, 0.9605, 0.8413], ["C", "2i", 0.0777, 0.0606, 0.2598], ["C", "2i", 0.1113, 0.6502, 0.4299], ["C", "2i", 0.0923, 0.2931, 0.6055], ["C", "2i", 0.1648, 0.699, 0.5212], ["C", "2i", 0.1639, 0.3967, 0.1108], ["C", "2i", 0.1943, 0.1387, 0.454], ["C", "2i", 0.2015, 0.5342, 0.1122], ["C", "2i", 0.2434, 0.1878, 0.5471], ["C", "2i", 0.2744, 0.1273, 0.15], ["C", "2i", 0.3108, 0.277, 0.1489], ["C", "2i", 0.3895, 0.5497, 0.1517], ["C", "2i", 0.4658, 0.5678, 0.8058], ["C", "2i", 0.4934, 0.2964, 0.1925], ["H", "2i", 0.0203, 0.3813, 0.079], ["H", "2i", 0.0898, 0.6287, 0.0833], ["H", "2i", 0.1366, 0.9613, 0.3153], ["H", "2i", 0.1334, 0.3298, 0.6778], ["H", "2i", 0.2281, 0.5651, 0.388], ["H", "2i", 0.1881, 0.1006, 0.9784], ["H", "2i", 0.3232, 0.6563, 0.5493], ["H", "2i", 0.3159, 0.0581, 0.4083], ["H", "2i", 0.3237, 0.5515, 0.7734], ["H", "2i", 0.4014, 0.1427, 0.5748], ["H", "2i", 0.3966, 0.7964, 0.7746], ["H", "2i", 0.4387, 0.0563, 0.1405], ["O", "2i", 0.0775, 0.8437, 0.6698], ["O", "2i", 0.1861, 0.0177, 0.8411], ["O", "2i", 0.3157, 0.7964, 0.1058], ["O", "2i", 0.3899, 0.2955, 0.8202], ["N", "2i", 0.1381, 0.1088, 0.0691], ["N", "2i", 0.441, 0.6932, 0.146]], "relaxed_in": "r²SCAN+rVV10", "starting_structure": "a measured one from the Crystallography Open Database"}, "values": {"refractive_index_at_long_wavelengths": 1.8, "electronic_permittivity": 3.24, "refractive_index_at_589_nm": 1.87, "refractive_index_at_589_nm_by_polarisation": {"at 39° from c": 1.66, "at 47° from a": 1.9, "at 33° from b": 2.03}, "birefringence_at_long_wavelengths": 0.309, "birefringence_at_589_nm": 0.37, "abbe_number": 12, "onset_of_direct_absorption_at_1_per_μm_eV": 2.82, "onset_above_band_gap_eV": 0.02, "onset_of_direct_absorption_at_10_per_μm_eV": 3.63, "direct_absorption_at_589_nm_per_μm": 0, "efficiency_of_an_ideal_solar_cell_0.5_μm_thick_by_direct_absorption_percent": 5.2}, "ground_state": {"method": "r²SCAN+rVV10", "program": "dft", "energy_above_hull_meV_per_atom": 345, "magnetic_order": "none"}, "notes_on_the_results": {"notes": ["Every transition is moved up by 0.84 eV, which makes the least direct gap 2.79 eV, as in HSE06. That is also its band gap.", "The transition across r²SCAN+rVV10's least direct gap, at the zone-boundary point k = (0.5, 0.5, 0.5), is forbidden or nearly so: its Kane energy 2|p|²/m is under 0.01 eV. The first transition at that point whose mean Kane energy is 1 eV or more lies 2.54 eV higher.", "Some polarisation reaches 1 per μm at 2.79 eV, and each has done so by 3.81 eV. But they don't all reach it at once until 4.61 eV.", "Up to 10 eV, the mean ε₂, smoothed by 0.1 eV, has 6 peaks, of which the lowest in energy and the most prominent are 0.57 at 3.0 eV, 1.5 at 3.7 eV, 2.2 at 4.4 eV and 4.0 at 6.2 eV.", "Sunlight (AM1.5G) offers 3.2 mA/cm² above the band gap of 2.79 eV, of which a film 500 nm thick on a mirror, with no reflection at its front, absorbs 2.3. With only the radiative loss of a perfect absorber with that gap, a film's efficiency would be 5.2%.", "The remaining notes are on the crystal's structure and ground state.", "Its volume ends 8% smaller than in the measured structure from which it began. The calculation leaves out thermal and zero-point expansion.", "In our tests on crystals of molecules, so narrow a gap in r²SCAN+rVV10 was typically 25 to 40% narrower than HSE06's, which may itself be too narrow."]}, "run_times": {"this_property": ["HSE06 single point with band energies (66 atoms, 16 k-points, bands at 4 k-points): 72 s on 32 vCPUs (Intel Xeon).", "r²SCAN+rVV10 single point with independent-particle optics (66 atoms, 32 k-points, 261 bands, k·p interpolation between the k-points): 80 s on 16 vCPUs (Intel Xeon).", "r²SCAN+rVV10 single point with independent-particle optics (66 atoms, 32 k-points, 1 k-point for the optics, 85 empty bands): 54 s on 16 vCPUs (Intel Xeon).", "Together these used 74 vCPU-minutes."]}}